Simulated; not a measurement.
{"formula": "CaSnI4", "space_group": "P2/m", "property": "one free layer's structure and bands, and the energy to peel it off the crystal", "method": {"name": "r²SCAN+rVV10, with HSE06 for the gap that is marked so", "program": "dft", "known_error": "In our tests its exfoliation energies lay within the wide scatter of measurements for three crystals and 35% under the one measurement for a fourth, the gaps of 11 monolayers were on average a fifth narrower than tunnelling spectra give on a substrate (which itself narrows them), and the ionisation energies of three dichalcogenides were within 0.15 eV of the usual values on a substrate, so that with the narrow gaps their affinities came out 0.4 to 0.6 eV too large, while wide-gap BN's ionisation energy was 1.5 eV too small. Those tests were all without HSE06."}, "notes": ["Here k is in the reciprocal vectors of the layer's cell.", "The layer's other figures leave out spin–orbit coupling.", "The shortest contact between the crystal's layers is I–I.", "The layer was relaxed with about 14 Å of vacuum between its images, keeping its symmetry, and wasn't tested for distortions or unstable vibrations. Its cell is converged to about 0.3% by its stress, with any steps made between relaxations in fixed cells.", "The space group and the ground state are the bulk crystal's, as are the sizes of the errors in the later notes, though their warnings about the method hold for the layer too.", "The remaining notes are on the crystal's structure and ground state.", "The gap of a halide in r²SCAN+rVV10 is typically 25 to 35% too narrow, by our tests.", "With spin–orbit coupling a gap in r²SCAN+rVV10 is usually too narrow, so it needn't be nearer the real one than the gap without."], "caution": "Some of these results are doubtful; see the notes after them.", "values": {"exfoliation_energy_meV_per_Å2": 11.0, "exfoliation_energy_meV_per_atom": 64, "layer_band_gap_eV": 2.75, "layer_gap_is_direct": false, "layer_least_direct_gap_eV": 2.95, "layer_valence_top_at": "a point near k = (0.1, 0.5)", "layer_conduction_bottom_at": "Γ", "layer_band_gap_hse06_eV": 3.12, "layer_band_gap_with_spin_orbit_eV": 2.61, "layer_ionisation_energy_eV": 6.08, "layer_electron_affinity_eV": 3.33, "layer_magnetic_order": "none", "layer_thickness_between_outermost_nuclei_Å": 3.63, "layer_strain_when_freed_percent": 0.0, "layer_spacing_in_the_crystal_Å": 6.97, "shortest_contact_between_layers_Å": 4.23}, "structure": {"free_layer": {"layer_group_in_its_standard_setting": "p2/m11", "cell": {"a": 4.469, "b": 7.818, "gamma": 90.0}, "columns": ["element", "x", "y", "height_Å"], "atoms": [["Ca", 0.0, 0.0, 0.0], ["Sn", 0.5, 0.5, 0.0], ["I", 0.0, 0.3265, -1.817], ["I", 0.5, 0.8366, -1.786], ["I", 0.5, 0.1634, 1.786], ["I", 0.0, 0.6735, 1.817]], "relaxed_in": "r²SCAN+rVV10"}, "bulk_crystal": {"cell": {"a": 6.968, "b": 4.469, "c": 7.818, "beta": 90.4}, "sites": [["Ca", "1a", 0, 0, 0], ["Sn", "1f", 0, 0.5, 0.5], ["I", "2m", 0.2601, 0, 0.3282], ["I", "2n", 0.2559, 0.5, 0.8382]], "relaxed_in": "r²SCAN+rVV10", "starting_structure": "a calculated one from the Alexandria database"}}, "ground_state": {"method": "r²SCAN+rVV10", "program": "dft", "energy_above_hull_meV_per_atom": 0, "magnetic_order": "none"}, "notes_on_the_results": {"notes": ["Where the edges lie is less sure than the gap, since other valleys may come close.", "In HSE06, by the DFT code, at the same positions and without spin–orbit coupling, the layer's gap is 3.12 eV, indirect by 0.21 eV. The crystal's gap in HSE06 is 3.03 eV.", "In the DFT code's r²SCAN+rVV10, the layer's gap is 2.61 eV with spin–orbit coupling and 2.75 eV without."]}, "run_times": {"this_property": ["r²SCAN+rVV10 single point, 10 runs (6 atoms): from 8 s to 19 s (both of those: 60 k-points) on 4 vCPUs (Intel Xeon), summing to 2.3 min.", "r²SCAN+rVV10 relaxation in a fixed cell (6 atoms, 15 k-points, cell with vacuum, 4 steps): 17 s on 4 vCPUs (Intel Xeon).", "r²SCAN+rVV10 single point with band energies, 4 runs (6 atoms, 15 k-points, cell with vacuum): from 6 s to 17 s (both of those: bands at 45 k-points) on 16 vCPUs, summing to 45 s.", "r²SCAN+rVV10 single point with band energies, 2 runs (6 atoms, 15 k-points, cell with vacuum): 22 s (bands at 17 k-points) and 37 s (bands at 34 k-points) on 4 vCPUs (Intel Xeon).", "HSE06 single point with band energies (6 atoms, 18 k-points, bands at 7 k-points): 25 s on 32 vCPUs (Intel Xeon).", "HSE06 single point with band energies (6 atoms, 48 k-points, bands at 7 k-points): 14 s on 16 vCPUs (Intel Xeon).", "r²SCAN+rVV10+SOC single point with band energies, 2 runs (6 atoms, 15 k-points, cell with vacuum): 7 s (with a search for the band edges over many further k-points) and 13 s (bands at 14 k-points) on 16 vCPUs.", "Together these used 49 vCPU-minutes."]}}